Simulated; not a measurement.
{"formula": "Nb4Co2In5", "space_group": "P2/m", "property": "altermagnetism and spin splitting", "method": {"name": "r²SCAN", "program": "dft", "known_error": "Its classing of a given order agreed with a second analysis for all 137 antiferromagnets in our tests, so it is as sure as the calculated order and structure."}, "notes": ["In the calculated order, spins are parallel out to 6.55 Å, and opposed in half of the Co–Co pairs at 6.92 Å and in 2/3 at 7.54 Å. The real crystal's pattern can be another.", "The remaining notes are on the crystal's structure and ground state.", "r²SCAN puts the magnetic metals Cr, Fe and Co too low in energy beside many of their compounds, so one that has been made can seem unstable, most of all where that element is among its competing phases.", "r²SCAN can give a metal moments that are too large, or that the real one lacks, and can choose the wrong order."], "structure": {"cell": {"a": 7.535, "b": 3.021, "c": 9.043, "beta": 94.59}, "sites": [["Nb", "2m", 0.3055, 0, 0.5713], ["Nb", "2m", 0.2888, 0, 0.1645], ["Co", "2n", 0.4202, 0.5, 0.3709], ["In", "1b", 0, 0.5, 0], ["In", "2n", 0.0307, 0.5, 0.3383], ["In", "2n", 0.3608, 0.5, 0.8695]], "relaxed_in": "r²SCAN", "starting_structure": "a calculated one from the Alexandria database"}, "values": {"is_altermagnet": false, "largest_spin_moment_within_a_sphere_μB": 1.2}, "ground_state": {"method": "r²SCAN", "program": "dft", "energy_above_hull_meV_per_atom": 65, "magnetic_order": "antiferromagnetic"}, "notes_on_the_results": {"notes": ["It isn't an altermagnet, since a translation takes one spin's atoms to the other's, which makes the two spins' bands the same at every k-point. None of the orders that were searched is one."]}}